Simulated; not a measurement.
{"formula": "Pt2ZrGa", "space_group": "Cmcm", "property": "dilute substitutional solute", "of": {"solute": "Al"}, "method": {"name": "r²SCAN supercell, relaxed in a fixed cell and corrected for its strain", "program": "dft", "known_error": "In pure non-magnetic metals, plain r²SCAN missed 22 measured heats of solution by 0.13 eV on average and up to 0.5, 32 changes of volume by 0.6 Å³ and up to 3.8, with transition metals' the worst, and 18 bindings with a vacancy by 0.07 eV and up to 0.2, and all three heats at saturation were 0.3 to 0.7 eV too high; no compound was checked."}, "notes": ["One atom of Al took the place of one of Ga or Zr or Pt in a supercell of 48 atoms that repeats every 10.3 Å, and the atoms were relaxed in the fixed cell. Each of three unlike sites was calculated.", "The values leave out spin–orbit coupling."], "values": {"replaces": "Ga", "heat_of_solution_from_its_element_eV": -1.18, "chemical_potential_of_the_replaced_atom_for_that_heat_from_its_element_eV": -0.72, "heat_of_solution_at_saturation_eV": 0.27, "change_of_volume_Å3_per_solute_atom": -0.5}, "structure": {"cell": {"a": 3.653, "b": 10.254, "c": 7.146}, "sites": [["Pt", "8f", 0, 0.1296, 0.0492], ["Zr", "4c", 0, 0.4543, 0.25], ["Ga", "4c", 0, 0.7358, 0.25]], "relaxed_in": "r²SCAN", "starting_structure": "a calculated one from the Alexandria database"}, "ground_state": {"method": "r²SCAN", "program": "dft", "energy_above_hull_meV_per_atom": 34, "magnetic_order": "none"}, "notes_on_the_results": {"notes": ["Its heat of solution on Ga is −1.18 eV, counted from fcc Al (space group Fm-3m), so dissolving it gives off heat. That is for the growth of the host that favours the solute most, with a chemical potential, counted from the element at 0 K, of −0.72 eV for Ga, in equilibrium with solid ZrPt₃ from the Materials Project and solid ZrPtGa from the Materials Project. The heat would be −0.26 eV on Zr and 0.28 eV on Pt, in the growth that favours each. So those differences needn't be site preferences. The Al prefers the site of Ga to that of Zr by 1.35 eV where the host is grown poorest in Ga, and the site of Ga to that of Zr by 0.78 eV where it is poorest in Zr or Pt. At saturation the heat on Ga is 0.27 eV, with chemical potentials, counted from the elements at 0 K, of −1.35 eV for Al and −0.62 eV for Ga, in equilibrium with solid Pt₂ZrAl from our own calculations. That heat depends on how stable solid Pt₂ZrAl really is, for which only a predicted structure was used. The higher the heat at saturation, the less dissolves.", "With the Al on Ga, relaxing moves the nearest atoms: 6 Pt by 0.03 Å inwards; 3 Zr by 0.02 Å outwards on average. The Al ends 0.04 Å off the site, and as nearest neighbours has 6 Pt at 2.53 Å and 3 Zr at 2.91 Å. By the cell's stress and the host's bulk modulus, each atom of Al would shrink the crystal by 0.5 Å³, or 3% of a mean atom's volume. This state has no moments, and no run started with one on the solute.", "On Zr the Al would change the volume by −4.7 Å³, and has 3 Ga at 2.65 to 2.95 Å and 8 Pt at 2.80 to 2.94 Å. On Pt it would change the volume by +2.1 Å³, and has 3 Ga at 2.64 Å, 4 Pt at 2.63 to 2.77 Å and 4 Zr at 3.10 Å.", "No site between the atoms was calculated. Each cell was relaxed again after the Al had been pushed 0.3 Å off its place, so that no symmetry could hold it. That gained no more than 0.02 eV. A lower form may still have been missed. Zero-point motion and the entropy of vibrations are left out.", "The remaining notes are on the crystal's structure and ground state.", "The crystal lies 34 meV per atom above another structure of this formula, one from our own calculations in space group P6_3/mmc."]}, "run_times": {"this_property": ["Choice of a supercell: 3 s on 16 vCPUs (Intel Xeon).", "r²SCAN single point, 9 runs: from 10 s (8 atoms, 1,152 k-points) to 2.9 min (48 atoms, 192 k-points) on 16 vCPUs (Intel Xeon), summing to 12 min.", "r²SCAN relaxation in a fixed cell, 9 runs (48 atoms, 3×3×3 k-mesh): from 35 s (4 steps) to 2.4 min (5 steps) on 16 vCPUs, summing to 11 min.", "Together these used 6.1 vCPU-hours.", "Its runs, timed or not, include those on the perfect crystal, but not any shared ones behind its elements' energies and its competing phases."]}}